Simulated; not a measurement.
{"formula": "LiSiON", "space_group": "Pca2_1", "property": "shifts of the vibrations at Γ with pressure", "method": {"name": "harmonic modes at Γ, from force constants by perturbation theory in r²SCAN, in cells with 2% less and more volume, with the shape and atoms relaxed", "program": "The DFT code, with our own scripts for the modes and their slopes", "known_error": "In our tests on 14 insulators without moments, half of 62 measured slopes, all under 10 cm⁻¹ per GPa, were met within 0.4, and nine in ten within 1.1."}, "notes": ["A Grüneisen parameter is −d ln ν/d ln V, and a slope is that times the frequency over the bulk modulus, both at zero pressure and 0 K.", "Polar modes are taken at their transverse frequencies.", "In our tests, two codes' Grüneisen parameters differed by up to 0.15 for lines above 170 cm⁻¹, and mostly by up to 0.4 for those from 90 to 150, and none under 90 was compared.", "The remaining notes are on the crystal's structure and ground state.", "The gap in r²SCAN is typically 20 to 30% too narrow, by our tests."], "structure": {"cell": {"a": 5.186, "b": 6.348, "c": 4.747}, "sites": [["Li", "4a", 0.0979, 0.1132, 0], ["Si", "4a", 0.0809, 0.6207, 0.0132], ["O", "4a", 0.0397, 0.1555, 0.5942], ["N", "4a", 0.1088, 0.5855, 0.6493]], "relaxed_in": "r²SCAN", "starting_structure": "a calculated one from the Materials Project"}, "values": {"highest_mode_slope_cm-1_per_GPa": 5.1, "highest_mode_gruneisen_parameter": 0.54, "least_gruneisen_parameter_of_modes_from_50_cm-1": 0.22, "modes": [{"frequency_cm-1": 206, "symmetry": "B1", "allowed_in": "Raman and infrared", "gruneisen_parameter": 0.27, "slope_cm-1_per_GPa": 0.5, "kinetic_energy_and_motion": "O 44%, N 24%, Si 21%"}, {"frequency_cm-1": 230, "symmetry": "A1", "allowed_in": "Raman and infrared", "gruneisen_parameter": 1.18, "slope_cm-1_per_GPa": 2.5, "kinetic_energy_and_motion": "O 44%, Li 32%, Si 18%"}, {"frequency_cm-1": 242, "symmetry": "A2", "allowed_in": "Raman", "gruneisen_parameter": 0.44, "slope_cm-1_per_GPa": 1.0, "kinetic_energy_and_motion": "O 51%, Si 24%, N 16%"}, {"frequency_cm-1": 250, "symmetry": "A1", "allowed_in": "Raman and infrared", "gruneisen_parameter": 2.25, "slope_cm-1_per_GPa": 5.1, "kinetic_energy_and_motion": "Li 41%, N 20%, O 20%"}, {"frequency_cm-1": 276, "symmetry": "A2", "allowed_in": "Raman", "gruneisen_parameter": 1.11, "slope_cm-1_per_GPa": 2.8, "kinetic_energy_and_motion": "O 53%, Li 39%"}, {"frequency_cm-1": 279, "symmetry": "B2", "allowed_in": "Raman and infrared", "gruneisen_parameter": 0.65, "slope_cm-1_per_GPa": 1.6, "kinetic_energy_and_motion": "O 51%, Li 35%"}, {"frequency_cm-1": 298, "symmetry": "B1", "allowed_in": "Raman and infrared", "gruneisen_parameter": 2.39, "slope_cm-1_per_GPa": 6.5, "kinetic_energy_and_motion": "Li 66%, Si 21%"}, {"frequency_cm-1": 317, "symmetry": "A2", "allowed_in": "Raman", "gruneisen_parameter": 0.73, "slope_cm-1_per_GPa": 2.1, "kinetic_energy_and_motion": "Li 42%, O 34%, Si 22%"}, {"frequency_cm-1": 324, "symmetry": "A1", "allowed_in": "Raman and infrared", "gruneisen_parameter": 1.2, "slope_cm-1_per_GPa": 3.5, "kinetic_energy_and_motion": "O 46%, Li 35%, N 16%"}, {"frequency_cm-1": 337, "symmetry": "B2", "allowed_in": "Raman and infrared", "gruneisen_parameter": 2.48, "slope_cm-1_per_GPa": 7.6, "kinetic_energy_and_motion": "Li 63%, O 31%"}, {"frequency_cm-1": 354, "symmetry": "A2", "allowed_in": "Raman", "gruneisen_parameter": 1.87, "slope_cm-1_per_GPa": 6.0, "kinetic_energy_and_motion": "Li 38%, O 33%, Si 18%"}, {"frequency_cm-1": 360, "symmetry": "B1", "allowed_in": "Raman and infrared", "gruneisen_parameter": 1.82, "slope_cm-1_per_GPa": 5.9, "kinetic_energy_and_motion": "O 81%"}, {"frequency_cm-1": 365, "symmetry": "B2", "allowed_in": "Raman and infrared", "gruneisen_parameter": 1.1, "slope_cm-1_per_GPa": 3.6, "kinetic_energy_and_motion": "O 76%"}, {"frequency_cm-1": 384, "symmetry": "A1", "allowed_in": "Raman and infrared", "gruneisen_parameter": 1.28, "slope_cm-1_per_GPa": 4.5, "kinetic_energy_and_motion": "Li 39%, Si 31%, N 23%"}, {"frequency_cm-1": 398, "symmetry": "B1", "allowed_in": "Raman and infrared", "gruneisen_parameter": 0.74, "slope_cm-1_per_GPa": 2.7, "kinetic_energy_and_motion": "Li 35%, O 30%, Si 27%"}, {"frequency_cm-1": 404, "symmetry": "A1", "allowed_in": "Raman and infrared", "gruneisen_parameter": 0.84, "slope_cm-1_per_GPa": 3.1, "kinetic_energy_and_motion": "Si 38%, O 36%, Li 25%"}, {"frequency_cm-1": 423, "symmetry": "A2", "allowed_in": "Raman", "gruneisen_parameter": 1.26, "slope_cm-1_per_GPa": 4.8, "kinetic_energy_and_motion": "Li 40%, N 38%, Si 16%"}, {"frequency_cm-1": 426, "symmetry": "B2", "allowed_in": "Raman and infrared", "gruneisen_parameter": 1.74, "slope_cm-1_per_GPa": 6.7, "kinetic_energy_and_motion": "Li 42%, N 24%, O 18%"}, {"frequency_cm-1": 429, "symmetry": "A1", "allowed_in": "Raman and infrared", "gruneisen_parameter": 1.51, "slope_cm-1_per_GPa": 5.9, "kinetic_energy_and_motion": "Li 31%, O 31%, Si 22%"}, {"frequency_cm-1": 457, "symmetry": "B2", "allowed_in": "Raman and infrared", "gruneisen_parameter": 0.99, "slope_cm-1_per_GPa": 4.1, "kinetic_energy_and_motion": "Li 65%, Si 27%"}, {"frequency_cm-1": 461, "symmetry": "B1", "allowed_in": "Raman and infrared", "gruneisen_parameter": 0.84, "slope_cm-1_per_GPa": 3.5, "kinetic_energy_and_motion": "Li 66%, N 20%"}, {"frequency_cm-1": 462, "symmetry": "A2", "allowed_in": "Raman", "gruneisen_parameter": 1.57, "slope_cm-1_per_GPa": 6.6, "kinetic_energy_and_motion": "Li 51%, O 30%"}, {"frequency_cm-1": 471, "symmetry": "A2", "allowed_in": "Raman", "gruneisen_parameter": 0.22, "slope_cm-1_per_GPa": 0.9, "kinetic_energy_and_motion": "Si 67%, O 15%"}, {"frequency_cm-1": 478, "symmetry": "B1", "allowed_in": "Raman and infrared", "gruneisen_parameter": 2.44, "slope_cm-1_per_GPa": 10.6, "kinetic_energy_and_motion": "Li 67%, O 24%"}, {"frequency_cm-1": 481, "symmetry": "B2", "allowed_in": "Raman and infrared", "gruneisen_parameter": 1.14, "slope_cm-1_per_GPa": 5.0, "kinetic_energy_and_motion": "Li 40%, Si 38%"}, {"frequency_cm-1": 513, "symmetry": "A1", "allowed_in": "Raman and infrared", "gruneisen_parameter": 2.34, "slope_cm-1_per_GPa": 10.9, "kinetic_energy_and_motion": "Li 82%"}, {"frequency_cm-1": 518, "symmetry": "A1", "allowed_in": "Raman and infrared", "gruneisen_parameter": 0.52, "slope_cm-1_per_GPa": 2.4, "kinetic_energy_and_motion": "Si 42%, N 37%, O 17%"}, {"frequency_cm-1": 537, "symmetry": "A2", "allowed_in": "Raman", "gruneisen_parameter": 1.71, "slope_cm-1_per_GPa": 8.3, "kinetic_energy_and_motion": "Li 70%"}, {"frequency_cm-1": 563, "symmetry": "B1", "allowed_in": "Raman and infrared", "gruneisen_parameter": 0.97, "slope_cm-1_per_GPa": 5.0, "kinetic_energy_and_motion": "N 40%, Li 28%, Si 16%"}, {"frequency_cm-1": 624, "symmetry": "B2", "allowed_in": "Raman and infrared", "gruneisen_parameter": 0.84, "slope_cm-1_per_GPa": 4.7, "kinetic_energy_and_motion": "N 32%, Li 29%, Si 22%"}, {"frequency_cm-1": 631, "symmetry": "A2", "allowed_in": "Raman", "gruneisen_parameter": 0.55, "slope_cm-1_per_GPa": 3.1, "kinetic_energy_and_motion": "Si 65%, N 29%"}, {"frequency_cm-1": 632, "symmetry": "B2", "allowed_in": "Raman and infrared", "gruneisen_parameter": 0.58, "slope_cm-1_per_GPa": 3.3, "kinetic_energy_and_motion": "Si 60%, N 33%"}, {"frequency_cm-1": 688, "symmetry": "B1", "allowed_in": "Raman and infrared", "gruneisen_parameter": 0.35, "slope_cm-1_per_GPa": 2.2, "kinetic_energy_and_motion": "Si 90%"}, {"frequency_cm-1": 834, "symmetry": "A1", "allowed_in": "Raman and infrared", "gruneisen_parameter": 0.53, "slope_cm-1_per_GPa": 4.0, "kinetic_energy_and_motion": "N 71%, Si 28%"}, {"frequency_cm-1": 849, "symmetry": "B1", "allowed_in": "Raman and infrared", "gruneisen_parameter": 0.52, "slope_cm-1_per_GPa": 4.0, "kinetic_energy_and_motion": "N 74%, Si 26%"}, {"frequency_cm-1": 861, "symmetry": "A1", "allowed_in": "Raman and infrared", "gruneisen_parameter": 0.57, "slope_cm-1_per_GPa": 4.5, "kinetic_energy_and_motion": "N 84%"}, {"frequency_cm-1": 874, "symmetry": "A2", "allowed_in": "Raman", "gruneisen_parameter": 0.5, "slope_cm-1_per_GPa": 4.0, "kinetic_energy_and_motion": "N 84%"}, {"frequency_cm-1": 875, "symmetry": "B2", "allowed_in": "Raman and infrared", "gruneisen_parameter": 0.54, "slope_cm-1_per_GPa": 4.3, "kinetic_energy_and_motion": "N 78%, Si 15%"}, {"frequency_cm-1": 907, "symmetry": "B1", "allowed_in": "Raman and infrared", "gruneisen_parameter": 0.46, "slope_cm-1_per_GPa": 3.8, "kinetic_energy_and_motion": "N 84%"}, {"frequency_cm-1": 920, "symmetry": "A2", "allowed_in": "Raman", "gruneisen_parameter": 0.43, "slope_cm-1_per_GPa": 3.6, "kinetic_energy_and_motion": "N 80%"}, {"frequency_cm-1": 947, "symmetry": "B2", "allowed_in": "Raman and infrared", "gruneisen_parameter": 0.43, "slope_cm-1_per_GPa": 3.7, "kinetic_energy_and_motion": "N 74%"}, {"frequency_cm-1": 974, "symmetry": "B1", "allowed_in": "Raman and infrared", "gruneisen_parameter": 0.67, "slope_cm-1_per_GPa": 6.0, "kinetic_energy_and_motion": "O 50%, Si 38%; stretches Si–O"}, {"frequency_cm-1": 978, "symmetry": "B2", "allowed_in": "Raman and infrared", "gruneisen_parameter": 0.64, "slope_cm-1_per_GPa": 5.7, "kinetic_energy_and_motion": "O 45%, Si 44%; stretches Si–O"}, {"frequency_cm-1": 979, "symmetry": "A2", "allowed_in": "Raman", "gruneisen_parameter": 0.65, "slope_cm-1_per_GPa": 5.8, "kinetic_energy_and_motion": "O 52%, Si 40%; stretches Si–O"}, {"frequency_cm-1": 1051, "symmetry": "A1", "allowed_in": "Raman and infrared", "gruneisen_parameter": 0.54, "slope_cm-1_per_GPa": 5.1, "kinetic_energy_and_motion": "O 59%, Si 39%; stretches Si–O"}], "bulk_modulus_GPa": 110, "percent_change_of_axes_for_1_percent_of_volume": {"a": 0.28, "b": 0.47, "c": 0.25}}, "ground_state": {"method": "r²SCAN", "program": "dft", "energy_above_hull_meV_per_atom": 0, "magnetic_order": "none"}, "notes_on_the_results": {"notes": ["A separate calculation of its harmonic spectrum, by frozen waves, found no imaginary mode at its own wavevectors."]}, "run_times": {"this_property": ["r²SCAN relaxation in a fixed cell, 6 runs (16 atoms, 240 k-points): from 9 s (2 steps) to 14 s (5 steps) on 16 vCPUs (AMD EPYC), summing to 71 s.", "r²SCAN DFPT Γ-point phonons with their ground state, 3 runs (16 atoms, 72 k-points): 28 to 33 s each on 16 vCPUs (Intel Xeon), summing to 91 s.", "Together these used 43 vCPU-minutes."]}}